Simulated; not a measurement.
{"series": "RuCl4* → RuCl3* + Cl* on RuAl(100)", "what_changes": "the layer that covers the face", "about": "These values are gathered from the members' own records, and the series may have further members that aren't given here. A pair of members is compared in the methods that have both. The methods disagree on it if two put it in opposite orders, each by more than any stated margin, and it's otherwise too close to tell if one is within that margin. Signs are counted likewise. A percentage is null where the mean size is within the margin. Agreement between methods doesn't show that they're right.", "quantities": [{"quantity": "the top above the free molecule, in eV", "methods_and_checks": ["Plane-wave PAW DFT. rev-vdW-DF2 made the structures and vibrations, from starts that learned potentials proposed, and r²SCAN+rVV10, optB88-vdW and RPBE are single points on those structures. optB88-vdW is close kin to rev-vdW-DF2, so their agreement shows little. RPBE has no dispersion, so it binds large fragments too weakly, to the slab and to each other. A star marks what is adsorbed. Energies are electronic, with no zero-point energy unless they say so. PET-MAD ran with D3 dispersion. A covered cell keeps its whole layer, and no barrier to getting through that is counted. Against 15 barriers of small molecules on Ru, Rh, Ir and NiAl, derived from measurements (three are those of functionals that match molecular beams, one of them RPBE), the mean absolute error was 0.41 eV (46% of the mean size) in rev-vdW-DF2, 0.50 (55%) in r²SCAN+rVV10, 0.35 (39%) in optB88-vdW and 0.16 (18%) in RPBE. On average rev-vdW-DF2 put the 7 from the gas 0.56 eV (77%) too low, the 5 splittings on the surface 0.29 eV (31%) too low and the 3 recombinations 0.28 eV (22%) too high. In rev-vdW-DF2, 29 differences between them of over 0.2 eV (0.87 on average) were 58% off, and 86% had the right sign. So rev-vdW-DF2 missed our pass mark (0.2 eV and 25%, with differences under 50% off and 85% right in sign). RPBE met it. Trends between faces are barely tested. No measured case had a halogen, a precursor or a large ligand, or was on Mo or a silicide. That check is of clean faces. Among spectators only two values were checked, water's binding among O on Ru and CO's barrier to burning among O on Rh (with 0.44 of a layer, against the measured 0.5), and the mean absolute error was 0.18 eV (20% of the mean size) in rev-vdW-DF2, 0.33 (37%) in r²SCAN+rVV10, 0.18 (21%) in optB88-vdW and 0.27 (30%) in RPBE. These are too few for a pass."], "members": [{"member": "none", "rev-vdW-DF2": -6.31, "r²SCAN+rVV10": -6.47, "optB88-vdW": -6.47, "RPBE": -5.03}, {"member": "CH3CH(CH2)CH3*, 3 in the cell, or 2.8 a nm² (CH3CH(CH2)CH3 is isobutyl, C4H9)", "note": "Its own record lists doubts.", "rev-vdW-DF2": -5.11, "r²SCAN+rVV10": -5.39, "optB88-vdW": -5.33, "RPBE": -2.86}, {"member": "C2H5*, 5 in the cell, or 4.7 a nm²", "note": "Its own record lists doubts. ", "rev-vdW-DF2": -3.73, "r²SCAN+rVV10": -3.8, "optB88-vdW": -3.88, "RPBE": -1.53}, {"member": "Cl*, 6 in the cell, or 5.6 a nm²", "note": "Its own record lists doubts. ", "rev-vdW-DF2": -4.0, "r²SCAN+rVV10": -4.17, "optB88-vdW": -4.12, "RPBE": -1.9}, {"member": "CH3*, 7 in the cell, or 6.5 a nm²", "note": "Its own record lists doubts. ", "rev-vdW-DF2": -2.41, "r²SCAN+rVV10": -2.68, "optB88-vdW": -2.45, "RPBE": 0.28}, {"member": "Al*, 16 in the cell, or 14.9 a nm²", "note": "The saddle's mode hardly changes the reacting Ru–Cl distance, so it's mainly another motion, such as a turn, a slide or an approach to the slab. Its own record lists doubts.", "rev-vdW-DF2": -5.7, "r²SCAN+rVV10": -6.14, "optB88-vdW": -5.78, "RPBE": -4.28}, {"member": "H*, 18 in the cell, or 16.7 a nm²", "note": "Its own record lists doubts. ", "rev-vdW-DF2": -6.36, "r²SCAN+rVV10": -6.83, "optB88-vdW": -6.36, "RPBE": -4.51}, {"member": "Ru*, 24 in the cell, or 22.3 a nm²", "note": "Its own record lists doubts. ", "rev-vdW-DF2": -8.04, "r²SCAN+rVV10": -7.54, "optB88-vdW": -7.85, "RPBE": -5.07}], "agreement": {"margin": 0.05, "all methods but RPBE": {"on_each_member's_sign": {"agree": 8, "disagree": 0}, "on_each_pair's_order": {"agree": 27, "disagree": 1}}, "all methods": {"on_each_member's_sign": {"agree": 7, "disagree": 1}, "on_each_pair's_order": {"agree": 26, "disagree": 1, "too_close_to_tell": 1}}, "r²SCAN+rVV10 against rev-vdW-DF2": {"on_each_member's_sign": {"agree": 8, "disagree": 0}, "on_each_pair's_order": {"agree": 27, "disagree": 0, "too_close_to_tell": 1}, "mean_difference": -0.17, "mean_absolute_difference_as_percent_of_the_mean_size": 5.7, "mean_absolute_difference_in_changes_between_members_as_percent_of_their_mean_size": 15.1}, "optB88-vdW against rev-vdW-DF2": {"on_each_member's_sign": {"agree": 8, "disagree": 0}, "on_each_pair's_order": {"agree": 27, "disagree": 0, "too_close_to_tell": 1}, "mean_difference": -0.0725, "mean_absolute_difference_as_percent_of_the_mean_size": 2.3, "mean_absolute_difference_in_changes_between_members_as_percent_of_their_mean_size": 6.7}, "RPBE against rev-vdW-DF2": {"on_each_member's_sign": {"agree": 7, "disagree": 1}, "on_each_pair's_order": {"agree": 26, "disagree": 0, "too_close_to_tell": 2}, "mean_difference": 2.09, "mean_absolute_difference_as_percent_of_the_mean_size": 40.2, "mean_absolute_difference_in_changes_between_members_as_percent_of_their_mean_size": 32.4}}}]}